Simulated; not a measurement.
{"material": "amorphous SiO₂/largely crystalline HfO₂ with an oxide layer of 75% Ag and 25% Ti", "family": "dipole layers between amorphous silica and largely crystalline hafnia", "design": {"dopant": "Ag", "codopant": "Ti", "share": 25}, "added_cations_1e14_per_cm2": {"Ag": 5.44, "Ti": 1.81}, "method": "Learned potentials made this structure. NEP89 quenched the two films, and PET-MAD relaxed them, and then, with every mass set to 25 u, melted the middle of the stack at 5000 K, held it at 3200 K for 4.5 ps, cooled it to 1400 K in 9 ps and then to 100 K, and relaxed it. r²SCAN at 500 eV (PAW, Γ point, dipole correction) then relaxed it for up to 12 steps, towards 0.12 eV/Å. Atoms tagged 0 stayed where the potentials put them, and those tagged 2 moved as one body. The undoped stacks' and crystalline oxides' values were calculated beforehand in the DFT code, with the same PAW files. A threshold shift is the vacuum step of a blank, which is the same stack with a layer of HfO₂, less this stack's.", "check_against_measurements": "This method missed its check: for six elements, differences between mean shifts were 0.32 V off, where 0.25 was allowed and predicting no change gives 0.44. That supports a large change's direction, and not its size. The other quantities are unchecked. No measured shift was compared for Ag. Measured with Ti alone, in other stacks: about +0.25 V for 1 nm of its oxide (Maeng et al., Applied Physics Letters 96, 082905, 2010).", "limits": "There is no silicon channel, gate metal or fixed charge, and the layer was put at the interface by hand. The potentials have no explicit long-range electrostatics. PET-MAD's energies favour large dipoles more than r²SCAN's do, so it probably exaggerates differences between layers. The slab's free faces can set its gap. The melt's height is fixed by an assumed volume for each oxide, which the added thickness mostly repeats.", "note": "This is one small glass. Its step scatters from glass to glass by 0.6 to 1.2 V, depending on the layer, so only the mean of many is a prediction. A state's shares are as the DFT code divides it among the atoms, and another division would give other shares.", "zero_of_the_shifts": "The blank only adds HfO₂ to HfO₂, which should shift nothing, yet its vacuum step lies 0.26 ± 0.05 V from that of the stack with no layer, for an unknown cause. So the zero of these shifts is unsure by about that much, and those from the blank were mostly more negative than the measured ones.", "threshold_shift_of_all_cells_V": {"mean": -0.882, "standard_error": 0.079, "cells": 122, "mean_from_the_stack_with_no_layer": -0.603}, "r2SCAN": {"vacuum_step_hafnia_less_silica_eV": -0.837, "slab_gap_eV": 2.559, "highest_filled_state_shares": {"O": 0.4, "Si": 0.02, "Hf": 0.0, "Ag": 0.57, "Ti": 0.0}, "lowest_empty_state_shares": {"O": 0.31, "Si": 0.01, "Hf": 0.06, "Ag": 0.53, "Ti": 0.09}, "threshold_shift_V": -0.838, "largest_force_left_eV_per_angstrom": 0.106, "dopants": {"Ag": {"effective_coordination_number": 3.44, "oxygen_bond_angstrom": 2.354, "share_of_its_oxygens_on_Si": 0.65, "share_of_its_oxygens_on_Hf": 0.6}, "Ti": {"effective_coordination_number": 5.01, "oxygen_bond_angstrom": 1.932, "share_of_its_oxygens_on_Si": 0.18, "share_of_its_oxygens_on_Hf": 0.91}}, "Si_O_Si_bridges": 42, "oxygens_on_one_Si": 12, "O_O_bonds": 0}, "structure_from_the_learned_potentials": {"cell_angstrom": [10.5, 10.5, 29.0], "elements": "O O O Si O O O Si Si Si O O O O Si O O O O O O O O O O Si Si O O O Si Si O Si O O Si O O O Si Si Si O Si O O Si O O O O O O O O Si O Si O O Si Si O Si O Si Si O Si O O O Hf O O Hf O O Hf O O O Hf O O Hf Hf Hf O O Hf Hf O O O Hf Hf O O O O O O O Hf O Hf Hf Hf O O O O O O O Hf O O Hf O O Hf O Hf O O O Hf Hf O Hf O O O O O O O O Hf Hf O O Ag Ti Ag Ag O Ag O Ag O O Ag O O Ti", "tags": "100111011010110110000010100110101110001000001010011100100010110000110111221221111112122221112211212222122111121212221111221121111111212112222121111111111111111", "positions_angstrom": [[9.057, 8.415, 12.454], [8.244, 7.063, 5.288], [1.873, 1.411, 7.108], [1.914, 3.111, 11.549], [3.899, 5.985, 12.734], [2.383, 6.181, 10.293], [1.326, 9.439, 7.377], [6.624, 6.099, 10.596], [9.864, 2.806, 9.705], [7.905, 9.722, 8.584], [10.424, 5.686, 14.111], [9.821, 8.393, 6.567], [6.968, 7.549, 11.146], [2.494, 2.114, 12.686], [4.308, 3.884, 6.497], [3.312, 10.421, 11.842], [5.769, 3.078, 10.24], [9.495, 9.501, 8.914], [7.973, 9.884, 5.373], [5.726, 4.216, 5.774], [7.394, 2.097, 5.641], [3.8, 10.243, 7.602], [1.135, 4.258, 12.406], [7.485, 3.846, 7.69], [7.294, 5.966, 9.156], [7.238, 3.66, 6.077], [0.405, 1.994, 6.857], [0.695, 2.521, 10.602], [7.317, 4.845, 11.419], [1.698, 5.361, 7.844], [5.55, 9.91, 14.177], [2.68, 9.256, 8.224], [3.162, 3.666, 10.631], [2.566, 9.11, 11.259], [8.42, 2.422, 10.439], [7.784, 0.582, 7.703], [1.443, 4.853, 6.313], [3.001, 4.612, 5.802], [7.125, 2.697, 12.677], [8.394, 4.509, 5.299], [8.338, 4.94, 8.548], [3.43, 1.327, 7.497], [1.965, 6.646, 8.783], [0.536, 7.417, 8.84], [7.448, 8.139, 12.6], [4.382, 4.26, 8.101], [9.532, 4.399, 9.517], [0.031, 8.687, 7.969], [7.431, 8.528, 7.545], [2.242, 9.594, 9.744], [6.417, 10.124, 15.546], [6.658, 9.58, 12.971], [0.649, 3.451, 6.22], [0.347, 5.81, 5.51], [7.167, 9.956, 9.957], [4.195, 2.248, 6.41], [9.213, 5.822, 5.825], [9.158, 5.789, 7.452], [7.12, 3.217, 11.171], [9.852, 1.128, 5.977], [4.62, 8.6, 14.257], [3.019, 0.674, 13.268], [8.248, 0.815, 6.149], [3.086, 7.684, 8.164], [8.273, 8.459, 6.13], [10.147, 2.132, 8.252], [3.749, 6.451, 11.213], [4.32, 3.347, 9.499], [3.798, 1.894, 8.969], [0.603, 4.221, 13.982], [3.804, 8.069, 11.176], [5.03, 5.856, 10.397], [9.074, 1.072, 21.436], [5.15, 9.908, 22.137], [8.354, 5.207, 15.716], [3.876, 2.766, 23.334], [5.349, 6.229, 21.824], [9.208, 3.376, 18.126], [7.328, 8.718, 18.482], [4.137, 4.384, 19.216], [4.793, 6.116, 19.727], [9.386, 7.954, 20.956], [0.367, 2.474, 19.778], [2.769, 7.791, 23.08], [8.621, 0.234, 16.771], [0.982, 4.442, 21.641], [5.243, 2.696, 21.794], [7.703, 1.029, 22.972], [0.312, 6.438, 21.624], [0.644, 5.505, 16.946], [3.378, 6.541, 15.557], [0.12, 9.011, 13.807], [2.529, 4.445, 22.943], [3.33, 9.746, 23.529], [8.743, 3.8, 21.036], [7.129, 6.958, 20.809], [10.411, 2.64, 21.901], [6.577, 1.356, 17.038], [5.949, 8.177, 22.626], [6.798, 6.016, 23.321], [3.736, 4.349, 21.298], [6.264, 4.414, 21.417], [6.622, 3.338, 17.394], [8.663, 9.55, 22.934], [1.075, 8.386, 22.171], [2.578, 5.017, 16.416], [2.29, 4.147, 18.389], [5.002, 6.6, 14.327], [7.447, 3.474, 19.34], [7.924, 7.65, 22.495], [9.709, 0.278, 14.1], [9.072, 2.699, 23.453], [6.248, 7.233, 16.253], [1.398, 2.775, 23.506], [1.5, 6.2, 23.385], [1.053, 0.783, 21.965], [4.71, 1.043, 17.221], [8.432, 7.185, 19.235], [9.867, 3.14, 14.254], [7.481, 5.459, 18.646], [10.161, 9.879, 21.372], [3.803, 7.819, 21.422], [10.24, 10.069, 19.422], [7.738, 3.836, 14.316], [6.087, 0.086, 23.712], [6.57, 5.29, 16.779], [8.965, 8.167, 14.979], [5.422, 2.93, 19.663], [6.846, 7.007, 13.562], [7.715, 8.701, 16.457], [0.304, 4.305, 18.773], [10.285, 5.997, 19.684], [7.836, 4.342, 22.819], [7.73, 2.188, 15.371], [6.366, 0.967, 21.407], [4.494, 4.851, 17.253], [0.362, 1.487, 16.748], [6.597, 2.781, 23.302], [9.228, 6.075, 22.831], [3.753, 0.969, 21.458], [3.954, 6.057, 23.343], [9.708, 1.223, 18.504], [2.629, 1.165, 23.105], [9.139, 7.348, 17.327], [1.288, 8.621, 12.098], [8.385, 0.368, 11.758], [9.538, 1.417, 15.432], [5.224, 0.05, 10.535], [2.881, 8.887, 15.86], [1.908, 10.395, 14.124], [5.262, 8.039, 18.873], [1.872, 3.906, 14.942], [2.629, 1.132, 16.859], [4.539, 0.695, 13.922], [7.678, 1.464, 18.845], [10.484, 6.528, 11.662], [0.848, 7.898, 15.315], [5.959, 4.729, 14.812], [10.012, 6.655, 15.771]]}, "structure_after_r2SCAN": {"cell_angstrom": [10.5, 10.5, 29.0], "elements": "O O O Si O O O Si Si Si O O O O Si O O O O O O O O O O Si Si O O O Si Si O Si O O Si O O O Si Si Si O Si O O Si O O O O O O O O Si O Si O O Si Si O Si O Si Si O Si O O O Hf O O Hf O O Hf O O O Hf O O Hf Hf Hf O O Hf Hf O O O Hf Hf O O O O O O O Hf O Hf Hf Hf O O O O O O O Hf O O Hf O O Hf O Hf O O O Hf Hf O Hf O O O O O O O O Hf Hf O O Ag Ti Ag Ag O Ag O Ag O O Ag O O Ti", "tags": "100111011010110110000010100110101110001000001010011100100010110000110111221221111112122221112211212222122111121212221111221121111111212112222121111111111111111", "positions_angstrom": [[8.98, 8.521, 12.463], [8.244, 7.063, 5.288], [1.873, 1.411, 7.108], [1.852, 3.166, 11.546], [3.795, 6.019, 12.724], [2.372, 6.192, 10.288], [1.326, 9.439, 7.377], [6.613, 6.119, 10.614], [9.838, 2.813, 9.697], [7.905, 9.722, 8.584], [10.271, 5.778, 14.059], [9.821, 8.393, 6.567], [6.984, 7.579, 11.117], [2.414, 2.191, 12.704], [4.308, 3.884, 6.497], [3.234, 10.494, 11.817], [5.734, 3.119, 10.237], [9.495, 9.501, 8.914], [7.973, 9.884, 5.373], [5.726, 4.216, 5.774], [7.394, 2.097, 5.641], [3.8, 10.243, 7.602], [1.044, 4.321, 12.377], [7.485, 3.846, 7.69], [7.286, 5.941, 9.178], [7.238, 3.66, 6.077], [0.405, 1.994, 6.857], [0.65, 2.525, 10.614], [7.28, 4.859, 11.465], [1.698, 5.361, 7.844], [5.44, 9.989, 14.106], [2.68, 9.256, 8.224], [3.109, 3.68, 10.612], [2.512, 9.16, 11.258], [8.379, 2.45, 10.418], [7.784, 0.582, 7.703], [1.443, 4.853, 6.313], [3.001, 4.612, 5.802], [7.06, 2.681, 12.657], [8.394, 4.509, 5.299], [8.338, 4.94, 8.548], [3.43, 1.327, 7.497], [1.965, 6.646, 8.783], [0.536, 7.417, 8.84], [7.375, 8.21, 12.582], [4.382, 4.26, 8.101], [9.533, 4.407, 9.513], [0.031, 8.687, 7.969], [7.431, 8.528, 7.545], [2.214, 9.609, 9.73], [6.282, 10.221, 15.479], [6.558, 9.648, 12.912], [0.649, 3.451, 6.22], [0.347, 5.81, 5.51], [7.147, 9.973, 9.943], [4.195, 2.248, 6.41], [9.213, 5.822, 5.825], [9.158, 5.789, 7.452], [7.08, 3.228, 11.166], [9.852, 1.128, 5.977], [4.484, 8.701, 14.177], [2.936, 0.745, 13.243], [8.248, 0.815, 6.149], [3.086, 7.684, 8.164], [8.273, 8.459, 6.13], [10.147, 2.132, 8.252], [3.717, 6.497, 11.21], [4.284, 3.353, 9.499], [3.798, 1.894, 8.969], [0.46, 4.315, 13.938], [3.753, 8.117, 11.188], [5.016, 5.911, 10.422], [8.76, 1.265, 21.409], [4.836, 10.101, 22.11], [8.192, 5.31, 15.671], [3.562, 2.959, 23.307], [5.036, 6.422, 21.797], [8.971, 3.544, 18.079], [7.094, 8.856, 18.417], [3.874, 4.578, 19.204], [4.49, 6.324, 19.697], [9.08, 8.14, 20.921], [0.105, 2.654, 19.752], [2.456, 7.984, 23.054], [8.444, 0.362, 16.732], [0.668, 4.635, 21.614], [4.93, 2.888, 21.767], [7.39, 1.222, 22.945], [-0.002, 6.631, 21.597], [0.447, 5.655, 16.918], [3.212, 6.658, 15.504], [0.05, 9.111, 13.796], [2.216, 4.638, 22.916], [3.017, 9.939, 23.502], [8.427, 3.969, 21.006], [6.822, 7.144, 20.775], [10.097, 2.833, 21.874], [6.398, 1.46, 16.975], [5.635, 8.37, 22.599], [6.484, 6.209, 23.294], [3.422, 4.542, 21.271], [5.95, 4.607, 21.39], [6.405, 3.438, 17.33], [8.35, 9.743, 22.907], [0.761, 8.579, 22.144], [2.376, 5.168, 16.395], [2.051, 4.317, 18.372], [4.86, 6.706, 14.305], [7.183, 3.595, 19.303], [7.611, 7.843, 22.468], [9.617, 0.372, 14.09], [8.758, 2.892, 23.426], [6.063, 7.334, 16.196], [1.085, 2.968, 23.479], [1.186, 6.393, 23.358], [0.74, 0.976, 21.938], [4.533, 1.11, 17.145], [8.135, 7.32, 19.224], [9.723, 3.241, 14.199], [7.191, 5.584, 18.626], [9.847, 10.072, 21.345], [3.489, 8.012, 21.395], [9.989, 10.256, 19.4], [7.596, 3.953, 14.25], [5.773, 0.279, 23.685], [6.379, 5.376, 16.736], [8.813, 8.279, 14.96], [5.162, 3.117, 19.622], [6.719, 7.09, 13.526], [7.542, 8.811, 16.429], [0.053, 4.484, 18.732], [9.975, 6.148, 19.659], [7.522, 4.535, 22.792], [7.583, 2.322, 15.335], [6.053, 1.16, 21.38], [4.297, 4.997, 17.238], [0.186, 1.632, 16.728], [6.283, 2.974, 23.275], [8.914, 6.268, 22.804], [3.439, 1.162, 21.431], [3.641, 6.25, 23.316], [9.497, 1.396, 18.462], [2.315, 1.358, 23.078], [8.9, 7.422, 17.304], [1.224, 8.684, 12.088], [8.388, 0.407, 11.754], [9.376, 1.526, 15.398], [5.209, -0.004, 10.578], [2.764, 8.979, 15.912], [1.826, 10.455, 14.094], [4.952, 8.125, 18.611], [1.704, 4.026, 14.939], [2.456, 1.247, 16.85], [4.459, 0.793, 13.87], [7.456, 1.598, 18.794], [10.459, 6.62, 11.71], [0.698, 7.981, 15.297], [5.812, 4.817, 14.767], [9.789, 6.764, 15.738]]}, "run_times": ["melt and quench of 2 cells with the learned potential PET-MAD, 64 runs (159 atoms): 2,038 to 5,096 s each on 4 vCPUs (AMD EPYC, Intel Xeon).", "r²SCAN relaxation, 122 runs (159 atoms): 91 to 1,051 s each on 16 vCPUs (AMD EPYC, Intel Xeon).", "HSE06 single point, 4 runs (159 atoms): 439 to 852 s each on 16 vCPUs (AMD EPYC, Intel Xeon)."]}